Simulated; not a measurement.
{"formula": "Zn2GaAsO6", "space_group": "C2/c", "property": "Seebeck coefficient against doping and temperature", "of": {"carriers": "electrons"}, "method": {"name": "Boltzmann equation at a constant relaxation time, on r²SCAN's bands with spin–orbit coupling", "program": "The DFT code and BoltzTraP2 26.3.1", "known_error": "In our only tests with gaps over 1 eV in r²SCAN, on three oxides and TiCoSb, whose gaps reach 2.2 eV, it fell short of all 14 measured coefficients, typically by a third."}, "notes": ["BoltzTraP2 interpolated the bands from 330 k-points that symmetry leaves distinct, and misses further points near the edges by about 2 meV.", "Each mass is that of one parabolic band with as many electrons and the same conductivity or Seebeck coefficient.", "The values without an axis are for grains of all orientations side by side. In so low a symmetry the axes are the conductivity's principal ones, which are found anew at each doping and temperature.", "While one sign of carrier conducts, the coefficient depends on how the relaxation time changes with energy, and not on its length. The second set of values has scattering in proportion to the density of states, which in doped crystals missed measurements by more, nearly always falling short, and sometimes had the wrong sign.", "The highest power factor is sought among the dopings of 10¹⁷ to 10²¹ per cm³ that give the coefficient the carriers' own sign, and leave the Fermi level within 0.5 eV of the gap.", "Doping only moves the Fermi level in the static crystal's bands, which is crude at 10²¹ per cm³. Phonon drag and polarons are left out, and whether the crystal can be so doped or so heated isn't calculated.", "The remaining notes are on the crystal's structure and ground state.", "The gap in r²SCAN is typically 20 to 30% too narrow, by our tests."], "caution": "Some of these results are doubtful; see the notes after them.", "structure": {"cell": {"a": 9.515, "b": 8.683, "c": 5.108, "beta": 97.12}, "sites": [["Zn", "8f", 0.1846, 0.0968, 0.293], ["Ga", "4e", 0, 0.4123, 0.25], ["As", "4e", 0, 0.7642, 0.25], ["O", "8f", 0.102, 0.2611, 0.0728], ["O", "8f", 0.1066, 0.4097, 0.6214], ["O", "8f", 0.123, 0.1034, 0.6436]], "relaxed_in": "r²SCAN", "starting_structure": "a calculated one from the Alexandria database"}, "values": {"net_doping_per_cm3": [1e+18, 1e+19, 1e+20, 1e+21], "seebeck_coefficient_microvolt_per_K": {"300 K": [-324, -144, -39, null], "600 K": [-414, -223, -76, null], "900 K": [-468, -274, -109, null]}, "seebeck_coefficient_with_scattering_by_density_of_states_microvolt_per_K": {"300 K": [-275, -106, -21, null], "600 K": [-364, -176, -44, null], "900 K": [-415, -223, -67, null]}, "seebeck_coefficient_by_axis_microvolt_per_K": {"best conducting": {"300 K": [-324, -144, -39, null], "600 K": [-414, -223, -76, null], "900 K": [-468, -274, -109, null]}, "second": {"300 K": [-324, -144, -39, null], "600 K": [-415, -224, -76, null], "900 K": [-469, -275, -109, null]}, "third": {"300 K": [-324, -144, -39, null], "600 K": [-414, -223, -76, null], "900 K": [-468, -274, -108, null]}}, "conductivity_over_relaxation_time_1e18_per_ohm_m_s": {"300 K": [0.1, 1.0, 9.0, null], "600 K": [0.099, 0.98, 8.9, null], "900 K": [0.095, 0.94, 8.7, null]}, "conductivity_over_relaxation_time_by_axis_1e18_per_ohm_m_s": {"best conducting": {"300 K": [0.11, 1.0, 9.2, null], "600 K": [0.1, 1.0, 9.0, null], "900 K": [0.097, 0.96, 8.8, null]}, "second": {"300 K": [0.1, 1.0, 9.1, null], "600 K": [0.1, 0.99, 9.0, null], "900 K": [0.096, 0.95, 8.8, null]}, "third": {"300 K": [0.1, 0.98, 8.7, null], "600 K": [0.096, 0.95, 8.5, null], "900 K": [0.092, 0.91, 8.3, null]}}, "fermi_level_above_the_conduction_band_bottom_eV": {"300 K": [-0.03, 0.05, 0.27, null], "600 K": [-0.12, 0.02, 0.26, null], "900 K": [-0.23, -0.04, 0.25, null]}, "conductivity_mass_in_electron_masses": {"300 K": [0.27, 0.28, 0.31, null], "600 K": [0.28, 0.29, 0.32, null], "900 K": [0.3, 0.3, 0.33, null]}, "seebeck_mass_in_electron_masses": {"300 K": [0.27, 0.27, 0.28, null], "600 K": [0.27, 0.27, 0.28, null], "900 K": [0.27, 0.28, 0.29, null]}, "highest_power_factor_over_relaxation_time_1e10_W_per_m_K2_s": {"300 K": 2.1, "600 K": 5.8, "900 K": 10}, "doping_at_that_power_factor_per_cm3": {"300 K": 1e+19, "600 K": 3e+19, "900 K": 7e+19}, "seebeck_coefficient_at_that_power_factor_microvolt_per_K": {"300 K": -134, "600 K": -134, "900 K": -134}, "gap_of_these_bands_eV": 2.67}, "ground_state": {"method": "r²SCAN", "program": "dft", "energy_above_hull_meV_per_atom": 37, "magnetic_order": "none"}, "notes_on_the_results": {"notes": ["The bands have a gap of 2.67 eV, against a gap of 2.67 eV without spin–orbit coupling.", "Within 0.3 eV of their bottom, the conduction bands have minima at Γ (one valley).", "A null Seebeck coefficient at one doping is where the Fermi level would lie over 0.5 eV beyond the gap, which wasn't calculated."]}, "run_times": {"this_property": ["r²SCAN+SOC single point with band energies, 4 runs (20 atoms, 48 k-points): from 29 s (bands at 130 k-points) to 40 s (bands at 60 k-points) on 16 vCPUs, summing to 2.2 min.", "BoltzTraP2, band interpolation and Boltzmann transport (20 atoms, 14 bands, 330 irreducible k-points): 8 s on 4 vCPUs (AMD EPYC).", "BoltzTraP2, band interpolation and search for valleys (20 atoms, 14 bands, 330 irreducible k-points): 5 s on 4 vCPUs (AMD EPYC).", "Together these used 37 vCPU-minutes."]}}